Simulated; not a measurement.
{"material": "amorphous In₀.₈La₀.₂O₁.₅ on 4H-SiC", "family": "amorphous insulators on GaN and silicon carbide", "design": {"channel": "4H-SiC", "host": "In", "guest": "La", "share": 0.2, "nitrogen": 0}, "what": "one periodic stack of amorphous In₀.₈La₀.₂O₁.₅ and 4H-SiC(0001), with two interfaces", "formula": "In32La8C120H24O72Si120", "method": "Quenched from the melt with the learned potential PET-MAD, and partly relaxed in r²SCAN with the channel's inner planes held. The barriers use this stack's line-up, HSE06 edges for the channel, and dielectric-dependent PBE0 edges for the vibrating glass. The channel is two mirrored halves, whose backs are capped with hydrogen and face each other across a gap.", "check_against_measurements": {"summary": "Barriers for holes were compared with 18 photoemission values from three groups, mostly of simple oxides on GaN. A change of insulator within one group's values was 0.63 eV off, against 1.03 eV for predicting no change, but among the metal oxides alone it was hardly better than predicting no change. Barriers for electrons failed the same check (1.6 eV off, no better than no change), and oxynitrides, the interface's own dipole and the other properties are unchecked.", "properties": {"barrier for holes": {"bar": "missed, with an error in a change of 0.63 eV, where 0.5 was allowed and predicting no change gives 1.03", "least_change_taken_as_resolved": "0.65 eV"}}, "failed": {"barrier for electrons": "an error in a change of 1.63 eV, against a bar of 0.50 and 1.60 for predicting no change"}}, "known_limit": "Against 12 measured cases on GaN and SiC, ten of this method's conduction edges were within about 0.8 eV, as often high as low. MgO's was about 3 eV too low, and that of an oxide of Al and Ti 1.5 eV too high. So a change in the barrier for electrons between insulators was no better than predicting none.", "caveats": ["By our own rule, a cell is partly crystallised if its cations' strongest Bragg peak is over half a perfect crystal's. Glassy ones have 0.15 to 0.4 of it, and some lie between.", "The hybrid's gaps of these glasses can miss those of real films by about 2 eV either way. Silica's is 9.9 eV against a measured 8.9 (Afanas'ev and Stesmans, 2000), and MgO's barriers on GaN are 2.3 eV for holes and 0.1 for electrons, against a measured 1.2 and 2.8 (Supardan and colleagues, 2019)."], "quench_ps": 13.8, "partly_crystallised": false, "strongest_bragg_peak_of_the_cations": 0.221, "barriers_ev": {"electrons": -2.231, "holes": 2.271}, "r2scan_gap_at_one_k_point_ev": 0.861, "largest_force_left_ev_angstrom": 0.073, "structure_from_learned_potential": {"lattice_angstrom": [[9.228, 5.328, 0.0], [-9.228, 5.328, 0.0], [0.0, 0.0, 45.391]], "sites_fractional": [["Si", 0.0022, 0.4994, 0.6033], ["Si", 0.1688, 0.8335, 0.6045], ["Si", 0.9946, 0.9965, 0.6045], ["Si", 0.1628, 0.3273, 0.6022], ["Si", 0.331, 0.6634, 0.6052], ["Si", 0.3323, 0.165, 0.604], ["Si", 0.4979, 0.4982, 0.6042], ["Si", 0.6639, 0.8281, 0.6037], ["Si", 0.5001, 0.0013, 0.6049], ["Si", 0.6672, 0.3342, 0.6037], ["Si", 0.8353, 0.6679, 0.6031], ["Si", 0.831, 0.1633, 0.6053], ["C", 0.1681, 0.6669, 0.5901], ["C", 0.3341, 0.9998, 0.5902], ["C", 0.1644, 0.1614, 0.5899], ["C", 0.3309, 0.4982, 0.5903], ["C", 0.497, 0.8316, 0.5911], ["C", 0.4989, 0.3316, 0.5902], ["C", 0.666, 0.6634, 0.5895], ["C", 0.8301, 0.9978, 0.5903], ["C", 0.6666, 0.1663, 0.5906], ["C", 0.8343, 0.4997, 0.59], ["C", 0.0019, 0.834, 0.5902], ["C", 0.9966, 0.3295, 0.5897], ["Si", 0.1672, 0.6669, 0.5486], ["Si", 0.3335, 1.0, 0.5486], ["Si", 0.1661, 0.1652, 0.5484], ["Si", 0.333, 0.5003, 0.5486], ["Si", 0.499, 0.833, 0.549], ["Si", 0.4998, 0.3329, 0.5485], ["Si", 0.6665, 0.666, 0.5483], ["Si", 0.8328, 0.9999, 0.5487], ["Si", 0.6666, 0.1664, 0.5487], ["Si", 0.8333, 0.4998, 0.5484], ["Si", 0.0006, 0.8337, 0.5486], ["Si", 0.9988, 0.3323, 0.5484], ["C", 0.1667, 0.5, 0.5345], ["C", 0.3333, 0.8333, 0.5345], ["C", 0.1667, 1.0, 0.5345], ["C", 0.3333, 0.3333, 0.5345], ["C", 0.5, 0.6667, 0.5345], ["C", 0.5, 0.1667, 0.5345], ["C", 0.6667, 0.5, 0.5345], ["C", 0.8333, 0.8333, 0.5345], ["C", 0.6667, 1.0, 0.5345], ["C", 0.8333, 0.3333, 0.5345], ["C", 0.0, 0.6667, 0.5345], ["C", 0.0, 0.1667, 0.5345], ["Si", 0.1667, 0.5, 0.4928], ["Si", 0.3333, 0.8333, 0.4928], ["Si", 0.1667, 1.0, 0.4928], ["Si", 0.3333, 0.3333, 0.4928], ["Si", 0.5, 0.6667, 0.4928], ["Si", 0.5, 0.1667, 0.4928], ["Si", 0.6667, 0.5, 0.4928], ["Si", 0.8333, 0.8333, 0.4928], ["Si", 0.6667, 1.0, 0.4928], ["Si", 0.8333, 0.3333, 0.4928], ["Si", 0.0, 0.6667, 0.4928], ["Si", 0.0, 0.1667, 0.4928], ["C", 0.1667, 0.6667, 0.4789], ["C", 0.3333, 0.0, 0.4789], ["C", 0.1667, 0.1667, 0.4789], ["C", 0.3333, 0.5, 0.4789], ["C", 0.5, 0.8333, 0.4789], ["C", 0.5, 0.3333, 0.4789], ["C", 0.6667, 0.6667, 0.4789], ["C", 0.8333, 0.0, 0.4789], ["C", 0.6667, 0.1667, 0.4789], ["C", 0.8333, 0.5, 0.4789], ["C", 0.0, 0.8333, 0.4789], ["C", 0.0, 0.3333, 0.4789], ["Si", 0.1667, 0.6667, 0.4373], ["Si", 0.3333, 0.0, 0.4373], ["Si", 0.1667, 0.1667, 0.4373], ["Si", 0.3333, 0.5, 0.4373], ["Si", 0.5, 0.8333, 0.4373], ["Si", 0.5, 0.3333, 0.4373], ["Si", 0.6667, 0.6667, 0.4373], ["Si", 0.8333, 0.0, 0.4373], ["Si", 0.6667, 0.1667, 0.4373], ["Si", 0.8333, 0.5, 0.4373], ["Si", 0.0, 0.8333, 0.4373], ["Si", 0.0, 0.3333, 0.4373], ["C", 1.0, 0.5, 0.4236], ["C", 0.1667, 0.8333, 0.4236], ["C", 0.0, 0.0, 0.4236], ["C", 0.1667, 0.3333, 0.4236], ["C", 0.3333, 0.6667, 0.4236], ["C", 0.3333, 0.1667, 0.4236], ["C", 0.5, 0.5, 0.4236], ["C", 0.6667, 0.8333, 0.4236], ["C", 0.5, 1.0, 0.4236], ["C", 0.6667, 0.3333, 0.4236], ["C", 0.8333, 0.6667, 0.4236], ["C", 0.8333, 0.1667, 0.4236], ["Si", 1.0, 0.5, 0.3819], ["Si", 0.1667, 0.8333, 0.3819], ["Si", 0.0, 0.0, 0.3819], ["Si", 0.1667, 0.3333, 0.3819], ["Si", 0.3333, 0.6667, 0.3819], ["Si", 0.3333, 0.1667, 0.3819], ["Si", 0.5, 0.5, 0.3819], ["Si", 0.6667, 0.8333, 0.3819], ["Si", 0.5, 1.0, 0.3819], ["Si", 0.6667, 0.3333, 0.3819], ["Si", 0.8333, 0.6667, 0.3819], ["Si", 0.8333, 0.1667, 0.3819], ["C", 0.1667, 0.6667, 0.368], ["C", 0.3333, 0.0, 0.368], ["C", 0.1667, 0.1667, 0.368], ["C", 0.3333, 0.5, 0.368], ["C", 0.5, 0.8333, 0.368], ["C", 0.5, 0.3333, 0.368], ["C", 0.6667, 0.6667, 0.368], ["C", 0.8333, 0.0, 0.368], ["C", 0.6667, 0.1667, 0.368], ["C", 0.8333, 0.5, 0.368], ["C", 0.0, 0.8333, 0.368], ["C", 0.0, 0.3333, 0.368], ["H", 0.1667, 0.6667, 0.3444], ["H", 0.3333, 0.0, 0.3444], ["H", 0.1667, 0.1667, 0.3444], ["H", 0.3333, 0.5, 0.3444], ["H", 0.5, 0.8333, 0.3444], ["H", 0.5, 0.3333, 0.3444], ["H", 0.6667, 0.6667, 0.3444], ["H", 0.8333, 0.0, 0.3444], ["H", 0.6667, 0.1667, 0.3444], ["H", 0.8333, 0.5, 0.3444], ["H", 0.0, 0.8333, 0.3444], ["H", 0.0, 0.3333, 0.3444], ["Si", 0.0006, 0.5045, 0.9985], ["Si", 0.1632, 0.8363, 0.9988], ["Si", 0.0013, 0.0038, 0.9992], ["Si", 0.1657, 0.3399, 0.9999], ["Si", 0.3322, 0.6723, 0.9986], ["Si", 0.3368, 0.1717, 0.9996], ["Si", 0.5013, 0.5056, 0.0022], ["Si", 0.6654, 0.8347, 0.9992], ["Si", 0.5043, 0.0067, 0.9993], ["Si", 0.6689, 0.3396, 0.0004], ["Si", 0.8324, 0.6721, 0.0], ["Si", 0.8352, 0.1713, 0.9997], ["C", 0.1661, 0.6705, 0.013], ["C", 0.3342, 0.0032, 0.0129], ["C", 0.1687, 0.1717, 0.0129], ["C", 0.3326, 0.5053, 0.0137], ["C", 0.5004, 0.8374, 0.0131], ["C", 0.5012, 0.337, 0.0142], ["C", 0.6667, 0.6717, 0.0148], ["C", 0.8331, 0.0025, 0.0128], ["C", 0.6694, 0.172, 0.0138], ["C", 0.8352, 0.5048, 0.0136], ["C", 0.0001, 0.8385, 0.014], ["C", 0.9996, 0.3376, 0.0136], ["Si", 0.1664, 0.6673, 0.0548], ["Si", 0.3332, 0.0002, 0.0549], ["Si", 0.167, 0.1673, 0.055], ["Si", 0.3329, 0.5011, 0.0553], ["Si", 0.4999, 0.8338, 0.0549], ["Si", 0.5001, 0.3336, 0.0557], ["Si", 0.6669, 0.668, 0.0558], ["Si", 0.8331, 0.0001, 0.055], ["Si", 0.6673, 0.1675, 0.0553], ["Si", 0.834, 0.5009, 0.0551], ["Si", 0.0002, 0.8343, 0.0552], ["Si", 0.9998, 0.3343, 0.0552], ["C", 0.1667, 0.5, 0.0692], ["C", 0.3333, 0.8333, 0.0692], ["C", 0.1667, 1.0, 0.0692], ["C", 0.3333, 0.3333, 0.0692], ["C", 0.5, 0.6667, 0.0692], ["C", 0.5, 0.1667, 0.0692], ["C", 0.6667, 0.5, 0.0692], ["C", 0.8333, 0.8333, 0.0692], ["C", 0.6667, 1.0, 0.0692], ["C", 0.8333, 0.3333, 0.0692], ["C", 0.0, 0.6667, 0.0692], ["C", 0.0, 0.1667, 0.0692], ["Si", 0.1667, 0.5, 0.1109], ["Si", 0.3333, 0.8333, 0.1109], ["Si", 0.1667, 1.0, 0.1109], ["Si", 0.3333, 0.3333, 0.1109], ["Si", 0.5, 0.6667, 0.1109], ["Si", 0.5, 0.1667, 0.1109], ["Si", 0.6667, 0.5, 0.1109], ["Si", 0.8333, 0.8333, 0.1109], ["Si", 0.6667, 1.0, 0.1109], ["Si", 0.8333, 0.3333, 0.1109], ["Si", 0.0, 0.6667, 0.1109], ["Si", 0.0, 0.1667, 0.1109], ["C", 0.1667, 0.6667, 0.1248], ["C", 0.3333, 0.0, 0.1248], ["C", 0.1667, 0.1667, 0.1248], ["C", 0.3333, 0.5, 0.1248], ["C", 0.5, 0.8333, 0.1248], ["C", 0.5, 0.3333, 0.1248], ["C", 0.6667, 0.6667, 0.1248], ["C", 0.8333, 0.0, 0.1248], ["C", 0.6667, 0.1667, 0.1248], ["C", 0.8333, 0.5, 0.1248], ["C", 0.0, 0.8333, 0.1248], ["C", 0.0, 0.3333, 0.1248], ["Si", 0.1667, 0.6667, 0.1664], ["Si", 0.3333, 0.0, 0.1664], ["Si", 0.1667, 0.1667, 0.1664], ["Si", 0.3333, 0.5, 0.1664], ["Si", 0.5, 0.8333, 0.1664], ["Si", 0.5, 0.3333, 0.1664], ["Si", 0.6667, 0.6667, 0.1664], ["Si", 0.8333, 0.0, 0.1664], ["Si", 0.6667, 0.1667, 0.1664], ["Si", 0.8333, 0.5, 0.1664], ["Si", 0.0, 0.8333, 0.1664], ["Si", 0.0, 0.3333, 0.1664], ["C", 1.0, 0.5, 0.1802], ["C", 0.1667, 0.8333, 0.1802], ["C", 0.0, 0.0, 0.1802], ["C", 0.1667, 0.3333, 0.1802], ["C", 0.3333, 0.6667, 0.1802], ["C", 0.3333, 0.1667, 0.1802], ["C", 0.5, 0.5, 0.1802], ["C", 0.6667, 0.8333, 0.1802], ["C", 0.5, 1.0, 0.1802], ["C", 0.6667, 0.3333, 0.1802], ["C", 0.8333, 0.6667, 0.1802], ["C", 0.8333, 0.1667, 0.1802], ["Si", 1.0, 0.5, 0.2219], ["Si", 0.1667, 0.8333, 0.2219], ["Si", 0.0, 0.0, 0.2219], ["Si", 0.1667, 0.3333, 0.2219], ["Si", 0.3333, 0.6667, 0.2219], ["Si", 0.3333, 0.1667, 0.2219], ["Si", 0.5, 0.5, 0.2219], ["Si", 0.6667, 0.8333, 0.2219], ["Si", 0.5, 1.0, 0.2219], ["Si", 0.6667, 0.3333, 0.2219], ["Si", 0.8333, 0.6667, 0.2219], ["Si", 0.8333, 0.1667, 0.2219], ["C", 0.1667, 0.6667, 0.2358], ["C", 0.3333, 0.0, 0.2358], ["C", 0.1667, 0.1667, 0.2358], ["C", 0.3333, 0.5, 0.2358], ["C", 0.5, 0.8333, 0.2358], ["C", 0.5, 0.3333, 0.2358], ["C", 0.6667, 0.6667, 0.2358], ["C", 0.8333, 0.0, 0.2358], ["C", 0.6667, 0.1667, 0.2358], ["C", 0.8333, 0.5, 0.2358], ["C", 0.0, 0.8333, 0.2358], ["C", 0.0, 0.3333, 0.2358], ["H", 0.1667, 0.6667, 0.2594], ["H", 0.3333, 0.0, 0.2594], ["H", 0.1667, 0.1667, 0.2594], ["H", 0.3333, 0.5, 0.2594], ["H", 0.5, 0.8333, 0.2594], ["H", 0.5, 0.3333, 0.2594], ["H", 0.6667, 0.6667, 0.2594], ["H", 0.8333, 0.0, 0.2594], ["H", 0.6667, 0.1667, 0.2594], ["H", 0.8333, 0.5, 0.2594], ["H", 0.0, 0.8333, 0.2594], ["H", 0.0, 0.3333, 0.2594], ["O", 0.3254, 0.6583, 0.6424], ["In", 0.7017, 0.7044, 0.8781], ["O", 0.8246, 0.1591, 0.6419], ["In", 0.3946, 0.9384, 0.8043], ["O", 0.8511, 0.4472, 0.7552], ["In", 0.1534, 0.1396, 0.6666], ["O", 0.0298, 0.4131, 0.814], ["O", 0.1812, 0.7385, 0.6983], ["O", 0.6796, 0.5425, 0.9085], ["O", 0.8722, 0.6327, 0.8656], ["O", 0.3481, 0.3851, 0.7901], ["O", 0.649, 0.5574, 0.7473], ["In", 0.5213, 0.5102, 0.8194], ["O", 0.5388, 0.226, 0.9063], ["O", 0.1791, 0.8366, 0.6406], ["O", 0.9297, 0.8284, 0.7979], ["In", 0.9194, 0.2922, 0.7766], ["In", 0.1968, 0.4687, 0.6681], ["O", 0.4882, 0.37, 0.8577], ["O", 0.5632, 0.9214, 0.8242], ["O", 0.3446, 0.1795, 0.9628], ["La", 0.6088, 0.0349, 0.7321], ["O", 0.6751, 0.7247, 0.8333], ["O", 0.8402, 0.0643, 0.7096], ["O", 0.5284, 0.3856, 0.695], ["La", 0.1717, 0.141, 0.8031], ["O", 0.3498, 0.3977, 0.9186], ["O", 0.3845, 0.586, 0.7422], ["In", 0.0374, 0.3847, 0.9293], ["O", 0.2042, 0.7535, 0.8211], ["O", 0.2189, 0.0832, 0.902], ["O", 0.6933, 0.8716, 0.7609], ["O", 0.6717, 0.34, 0.6402], ["La", 0.948, 0.659, 0.9269], ["La", 0.9385, 0.9614, 0.7379], ["In", 0.366, 0.1343, 0.8656], ["O", 0.1582, 0.3436, 0.9637], ["O", 0.5072, 0.5109, 0.9663], ["O", 0.8442, 0.6767, 0.6391], ["La", 0.3003, 0.7148, 0.8677], ["O", 0.4988, 0.6868, 0.8938], ["In", 0.5028, 0.1963, 0.6697], ["La", 0.3315, 0.9555, 0.9281], ["O", 0.6603, 0.8284, 0.9624], ["O", 0.7004, 0.4863, 0.8075], ["O", 0.0134, 0.4997, 0.639], ["O", 0.4917, 0.4956, 0.6397], ["In", 0.5238, 0.3735, 0.9357], ["O", 0.1331, 0.4565, 0.8857], ["In", 0.8254, 0.9881, 0.9351], ["In", 0.0245, 0.0461, 0.8766], ["In", 0.5885, 0.7144, 0.7277], ["O", 0.1045, 0.4365, 0.7546], ["O", 0.0041, 0.0144, 0.9628], ["La", 0.2682, 0.5744, 0.789], ["O", 0.1373, 0.9819, 0.8458], ["O", 0.6921, 0.1665, 0.7793], ["O", 0.1535, 0.8357, 0.9632], ["In", 0.2254, 0.9249, 0.7303], ["O", 0.5409, 0.8505, 0.6963], ["O", 0.1747, 0.7492, 0.9036], ["O", 0.1544, 0.3095, 0.6378], ["O", 0.6648, 0.3406, 0.9642], ["In", 0.7565, 0.9195, 0.807], ["O", 0.5173, 0.022, 0.9635], ["O", 0.3724, 0.902, 0.76], ["O", 0.0213, 0.7419, 0.7449], ["O", 0.4023, 0.0278, 0.7003], ["O", 0.9821, 0.9935, 0.6407], ["In", 0.3196, 0.4222, 0.8749], ["O", 0.1998, 0.0939, 0.7528], ["In", 0.8385, 0.6312, 0.7737], ["O", 0.1533, 0.2433, 0.8518], ["O", 0.5001, 0.0114, 0.6413], ["In", 0.0142, 0.7636, 0.8336], ["In", 0.984, 0.3047, 0.8533], ["O", 0.6874, 0.2406, 0.699], ["In", 0.8514, 0.3495, 0.6669], ["O", 0.0007, 0.5047, 0.9624], ["In", 0.6878, 0.1956, 0.9353], ["In", 0.6636, 0.5799, 0.6674], ["In", 0.0455, 0.5624, 0.7268], ["In", 0.7051, 0.4245, 0.7217], ["O", 0.4237, 0.9749, 0.8722], ["O", 0.7496, 0.7615, 0.6958], ["O", 0.87, 0.8696, 0.9019], ["In", 0.6463, 0.0373, 0.865], ["O", 0.851, 0.3812, 0.9105], ["O", 0.9446, 0.1061, 0.7844], ["O", 0.3307, 0.1643, 0.6407], ["O", 0.0043, 0.1767, 0.9125], ["O", 0.8533, 0.552, 0.6891], ["La", 0.3541, 0.3582, 0.7357], ["In", 0.4771, 0.6478, 0.9383], ["In", 0.1807, 0.19, 0.9379], ["O", 0.0859, 0.9561, 0.6956], ["O", 0.8384, 0.1724, 0.963], ["In", 0.3666, 0.8419, 0.6709], ["O", 0.4194, 0.1379, 0.8174], ["O", 0.3327, 0.6764, 0.9625], ["In", 0.0132, 0.7574, 0.6723], ["O", 0.7411, 0.2634, 0.8503], ["O", 0.0256, 0.4147, 0.6951], ["O", 0.853, 0.0643, 0.8499], ["O", 0.3594, 0.5573, 0.8376], ["In", 0.7591, 0.9562, 0.6709], ["O", 0.6765, 0.0249, 0.9098], ["In", 0.7141, 0.4085, 0.8784], ["O", 0.6568, 0.8114, 0.639], ["O", 0.2259, 0.3151, 0.6939], ["O", 0.8287, 0.6766, 0.965], ["In", 0.644, 0.275, 0.8098]]}, "structure_after_r2scan": {"lattice_angstrom": [[9.228, 5.328, 0.0], [-9.228, 5.328, 0.0], [0.0, 0.0, 45.391]], "sites_fractional": [["Si", 0.0023, 0.4988, 0.6032], ["Si", 0.169, 0.8324, 0.6042], ["Si", 0.9939, 0.9953, 0.6043], ["Si", 0.1626, 0.3262, 0.6022], ["Si", 0.3309, 0.6624, 0.6048], ["Si", 0.3323, 0.164, 0.6038], ["Si", 0.4976, 0.4974, 0.6043], ["Si", 0.6631, 0.8272, 0.6036], ["Si", 0.5, 0.0003, 0.6046], ["Si", 0.667, 0.3336, 0.6035], ["Si", 0.8352, 0.667, 0.603], ["Si", 0.8309, 0.1626, 0.605], ["C", 0.1676, 0.6659, 0.59], ["C", 0.334, 0.999, 0.5902], ["C", 0.1641, 0.1605, 0.59], ["C", 0.3307, 0.497, 0.5904], ["C", 0.497, 0.831, 0.591], ["C", 0.4989, 0.3311, 0.5903], ["C", 0.6656, 0.6628, 0.5897], ["C", 0.8298, 0.9969, 0.5903], ["C", 0.6665, 0.1659, 0.5906], ["C", 0.8342, 0.4991, 0.59], ["C", 0.0018, 0.8332, 0.5903], ["C", 0.9969, 0.3292, 0.5898], ["Si", 0.1671, 0.6667, 0.5484], ["Si", 0.3335, 0.9998, 0.5485], ["Si", 0.166, 0.1649, 0.5483], ["Si", 0.333, 0.4999, 0.5485], ["Si", 0.4989, 0.8328, 0.5488], ["Si", 0.4998, 0.3329, 0.5485], ["Si", 0.6664, 0.6657, 0.5483], ["Si", 0.8327, 0.9997, 0.5486], ["Si", 0.6667, 0.1664, 0.5486], ["Si", 0.8334, 0.4997, 0.5483], ["Si", 0.0006, 0.8336, 0.5485], ["Si", 0.9988, 0.3322, 0.5483], ["C", 0.1667, 0.5, 0.5345], ["C", 0.3333, 0.8333, 0.5345], ["C", 0.1667, 1.0, 0.5345], ["C", 0.3333, 0.3333, 0.5345], ["C", 0.5, 0.6667, 0.5345], ["C", 0.5, 0.1667, 0.5345], ["C", 0.6667, 0.5, 0.5345], ["C", 0.8333, 0.8333, 0.5345], ["C", 0.6667, 1.0, 0.5345], ["C", 0.8333, 0.3333, 0.5345], ["C", 0.0, 0.6667, 0.5345], ["C", 0.0, 0.1667, 0.5345], ["Si", 0.1667, 0.5, 0.4928], ["Si", 0.3333, 0.8333, 0.4928], ["Si", 0.1667, 1.0, 0.4928], ["Si", 0.3333, 0.3333, 0.4928], ["Si", 0.5, 0.6667, 0.4928], ["Si", 0.5, 0.1667, 0.4928], ["Si", 0.6667, 0.5, 0.4928], ["Si", 0.8333, 0.8333, 0.4928], ["Si", 0.6667, 1.0, 0.4928], ["Si", 0.8333, 0.3333, 0.4928], ["Si", 0.0, 0.6667, 0.4928], ["Si", 0.0, 0.1667, 0.4928], ["C", 0.1667, 0.6667, 0.4789], ["C", 0.3333, 0.0, 0.4789], ["C", 0.1667, 0.1667, 0.4789], ["C", 0.3333, 0.5, 0.4789], ["C", 0.5, 0.8333, 0.4789], ["C", 0.5, 0.3333, 0.4789], ["C", 0.6667, 0.6667, 0.4789], ["C", 0.8333, 0.0, 0.4789], ["C", 0.6667, 0.1667, 0.4789], ["C", 0.8333, 0.5, 0.4789], ["C", 0.0, 0.8333, 0.4789], ["C", 0.0, 0.3333, 0.4789], ["Si", 0.1667, 0.6667, 0.4373], ["Si", 0.3333, 0.0, 0.4373], ["Si", 0.1667, 0.1667, 0.4373], ["Si", 0.3333, 0.5, 0.4373], ["Si", 0.5, 0.8333, 0.4373], ["Si", 0.5, 0.3333, 0.4373], ["Si", 0.6667, 0.6667, 0.4373], ["Si", 0.8333, 0.0, 0.4373], ["Si", 0.6667, 0.1667, 0.4373], ["Si", 0.8333, 0.5, 0.4373], ["Si", 0.0, 0.8333, 0.4373], ["Si", 0.0, 0.3333, 0.4373], ["C", 1.0, 0.5, 0.4236], ["C", 0.1667, 0.8333, 0.4236], ["C", 0.0, 0.0, 0.4236], ["C", 0.1667, 0.3333, 0.4236], ["C", 0.3333, 0.6667, 0.4236], ["C", 0.3333, 0.1667, 0.4236], ["C", 0.5, 0.5, 0.4236], ["C", 0.6667, 0.8333, 0.4236], ["C", 0.5, 1.0, 0.4236], ["C", 0.6667, 0.3333, 0.4236], ["C", 0.8333, 0.6667, 0.4236], ["C", 0.8333, 0.1667, 0.4236], ["Si", 1.0, 0.5, 0.3819], ["Si", 0.1667, 0.8333, 0.3819], ["Si", 0.0, 0.0, 0.3819], ["Si", 0.1667, 0.3333, 0.3819], ["Si", 0.3333, 0.6667, 0.3819], ["Si", 0.3333, 0.1667, 0.3819], ["Si", 0.5, 0.5, 0.3819], ["Si", 0.6667, 0.8333, 0.3819], ["Si", 0.5, 1.0, 0.3819], ["Si", 0.6667, 0.3333, 0.3819], ["Si", 0.8333, 0.6667, 0.3819], ["Si", 0.8333, 0.1667, 0.3819], ["C", 0.1667, 0.6667, 0.368], ["C", 0.3333, 0.0, 0.368], ["C", 0.1667, 0.1667, 0.368], ["C", 0.3333, 0.5, 0.368], ["C", 0.5, 0.8333, 0.368], ["C", 0.5, 0.3333, 0.368], ["C", 0.6667, 0.6667, 0.368], ["C", 0.8333, 0.0, 0.368], ["C", 0.6667, 0.1667, 0.368], ["C", 0.8333, 0.5, 0.368], ["C", 0.0, 0.8333, 0.368], ["C", 0.0, 0.3333, 0.368], ["H", 0.1667, 0.6667, 0.3444], ["H", 0.3333, 0.0, 0.3444], ["H", 0.1667, 0.1667, 0.3444], ["H", 0.3333, 0.5, 0.3444], ["H", 0.5, 0.8333, 0.3444], ["H", 0.5, 0.3333, 0.3444], ["H", 0.6667, 0.6667, 0.3444], ["H", 0.8333, 0.0, 0.3444], ["H", 0.6667, 0.1667, 0.3444], ["H", 0.8333, 0.5, 0.3444], ["H", 0.0, 0.8333, 0.3444], ["H", 0.0, 0.3333, 0.3444], ["Si", 0.001, 0.5016, 0.9988], ["Si", 0.1627, 0.8331, 0.9993], ["Si", 0.001, 0.0007, 0.9996], ["Si", 0.1663, 0.3371, 0.9999], ["Si", 0.3328, 0.6704, 0.9988], ["Si", 0.3366, 0.1685, 1.0], ["Si", 0.5016, 0.5028, 0.0019], ["Si", 0.6655, 0.8322, 0.9998], ["Si", 0.5041, 0.0038, 0.9998], ["Si", 0.6692, 0.3368, 0.0004], ["Si", 0.8324, 0.6694, 0.0003], ["Si", 0.8358, 0.1687, 0.9998], ["C", 0.1663, 0.6681, 0.0131], ["C", 0.3339, 0.0004, 0.0129], ["C", 0.1686, 0.1692, 0.0129], ["C", 0.3331, 0.503, 0.0135], ["C", 0.5005, 0.8353, 0.0133], ["C", 0.5013, 0.3347, 0.014], ["C", 0.6666, 0.6689, 0.0147], ["C", 0.8334, 0.0004, 0.0129], ["C", 0.6698, 0.1698, 0.0137], ["C", 0.8352, 0.5025, 0.0135], ["C", 0.9999, 0.8358, 0.0141], ["C", 0.0002, 0.3352, 0.0136], ["Si", 0.1665, 0.6668, 0.055], ["Si", 0.3332, 0.9997, 0.055], ["Si", 0.167, 0.1669, 0.0551], ["Si", 0.3329, 0.5007, 0.0553], ["Si", 0.4998, 0.8333, 0.0551], ["Si", 0.5002, 0.3333, 0.0556], ["Si", 0.6668, 0.6674, 0.0558], ["Si", 0.833, 0.9996, 0.0551], ["Si", 0.6675, 0.1672, 0.0554], ["Si", 0.834, 0.5004, 0.0552], ["Si", 1.0, 0.8337, 0.0554], ["Si", 0.9998, 0.3338, 0.0553], ["C", 0.1667, 0.5, 0.0692], ["C", 0.3333, 0.8333, 0.0692], ["C", 0.1667, 1.0, 0.0692], ["C", 0.3333, 0.3333, 0.0692], ["C", 0.5, 0.6667, 0.0692], ["C", 0.5, 0.1667, 0.0692], ["C", 0.6667, 0.5, 0.0692], ["C", 0.8333, 0.8333, 0.0692], ["C", 0.6667, 1.0, 0.0692], ["C", 0.8333, 0.3333, 0.0692], ["C", 0.0, 0.6667, 0.0692], ["C", 0.0, 0.1667, 0.0692], ["Si", 0.1667, 0.5, 0.1109], ["Si", 0.3333, 0.8333, 0.1109], ["Si", 0.1667, 1.0, 0.1109], ["Si", 0.3333, 0.3333, 0.1109], ["Si", 0.5, 0.6667, 0.1109], ["Si", 0.5, 0.1667, 0.1109], ["Si", 0.6667, 0.5, 0.1109], ["Si", 0.8333, 0.8333, 0.1109], ["Si", 0.6667, 1.0, 0.1109], ["Si", 0.8333, 0.3333, 0.1109], ["Si", 0.0, 0.6667, 0.1109], ["Si", 0.0, 0.1667, 0.1109], ["C", 0.1667, 0.6667, 0.1248], ["C", 0.3333, 0.0, 0.1248], ["C", 0.1667, 0.1667, 0.1248], ["C", 0.3333, 0.5, 0.1248], ["C", 0.5, 0.8333, 0.1248], ["C", 0.5, 0.3333, 0.1248], ["C", 0.6667, 0.6667, 0.1248], ["C", 0.8333, 0.0, 0.1248], ["C", 0.6667, 0.1667, 0.1248], ["C", 0.8333, 0.5, 0.1248], ["C", 0.0, 0.8333, 0.1248], ["C", 0.0, 0.3333, 0.1248], ["Si", 0.1667, 0.6667, 0.1664], ["Si", 0.3333, 0.0, 0.1664], ["Si", 0.1667, 0.1667, 0.1664], ["Si", 0.3333, 0.5, 0.1664], ["Si", 0.5, 0.8333, 0.1664], ["Si", 0.5, 0.3333, 0.1664], ["Si", 0.6667, 0.6667, 0.1664], ["Si", 0.8333, 0.0, 0.1664], ["Si", 0.6667, 0.1667, 0.1664], ["Si", 0.8333, 0.5, 0.1664], ["Si", 0.0, 0.8333, 0.1664], ["Si", 0.0, 0.3333, 0.1664], ["C", 1.0, 0.5, 0.1802], ["C", 0.1667, 0.8333, 0.1802], ["C", 0.0, 0.0, 0.1802], ["C", 0.1667, 0.3333, 0.1802], ["C", 0.3333, 0.6667, 0.1802], ["C", 0.3333, 0.1667, 0.1802], ["C", 0.5, 0.5, 0.1802], ["C", 0.6667, 0.8333, 0.1802], ["C", 0.5, 1.0, 0.1802], ["C", 0.6667, 0.3333, 0.1802], ["C", 0.8333, 0.6667, 0.1802], ["C", 0.8333, 0.1667, 0.1802], ["Si", 1.0, 0.5, 0.2219], ["Si", 0.1667, 0.8333, 0.2219], ["Si", 0.0, 0.0, 0.2219], ["Si", 0.1667, 0.3333, 0.2219], ["Si", 0.3333, 0.6667, 0.2219], ["Si", 0.3333, 0.1667, 0.2219], ["Si", 0.5, 0.5, 0.2219], ["Si", 0.6667, 0.8333, 0.2219], ["Si", 0.5, 1.0, 0.2219], ["Si", 0.6667, 0.3333, 0.2219], ["Si", 0.8333, 0.6667, 0.2219], ["Si", 0.8333, 0.1667, 0.2219], ["C", 0.1667, 0.6667, 0.2358], ["C", 0.3333, 0.0, 0.2358], ["C", 0.1667, 0.1667, 0.2358], ["C", 0.3333, 0.5, 0.2358], ["C", 0.5, 0.8333, 0.2358], ["C", 0.5, 0.3333, 0.2358], ["C", 0.6667, 0.6667, 0.2358], ["C", 0.8333, 0.0, 0.2358], ["C", 0.6667, 0.1667, 0.2358], ["C", 0.8333, 0.5, 0.2358], ["C", 0.0, 0.8333, 0.2358], ["C", 0.0, 0.3333, 0.2358], ["H", 0.1667, 0.6667, 0.2594], ["H", 0.3333, 0.0, 0.2594], ["H", 0.1667, 0.1667, 0.2594], ["H", 0.3333, 0.5, 0.2594], ["H", 0.5, 0.8333, 0.2594], ["H", 0.5, 0.3333, 0.2594], ["H", 0.6667, 0.6667, 0.2594], ["H", 0.8333, 0.0, 0.2594], ["H", 0.6667, 0.1667, 0.2594], ["H", 0.8333, 0.5, 0.2594], ["H", 0.0, 0.8333, 0.2594], ["H", 0.0, 0.3333, 0.2594], ["O", 0.3259, 0.6564, 0.6421], ["In", 0.702, 0.6912, 0.8783], ["O", 0.8255, 0.1575, 0.6418], ["In", 0.3972, 0.9238, 0.8045], ["O", 0.8547, 0.4389, 0.7547], ["In", 0.1542, 0.1369, 0.6661], ["O", 0.0253, 0.3962, 0.8144], ["O", 0.1838, 0.7318, 0.6982], ["O", 0.6791, 0.5295, 0.9083], ["O", 0.8714, 0.6181, 0.8652], ["O", 0.3465, 0.3696, 0.7906], ["O", 0.6517, 0.5497, 0.7472], ["In", 0.5221, 0.4947, 0.8196], ["O", 0.5364, 0.2133, 0.9065], ["O", 0.1813, 0.8355, 0.6405], ["O", 0.93, 0.8138, 0.7986], ["In", 0.9214, 0.2788, 0.7761], ["In", 0.1972, 0.4667, 0.6673], ["O", 0.4885, 0.3539, 0.8576], ["O", 0.5681, 0.9103, 0.8237], ["O", 0.3451, 0.173, 0.9629], ["La", 0.6108, 0.0279, 0.7313], ["O", 0.6735, 0.7097, 0.8335], ["O", 0.8425, 0.0565, 0.7094], ["O", 0.528, 0.3771, 0.6952], ["La", 0.1734, 0.1256, 0.8031], ["O", 0.3473, 0.3824, 0.9181], ["O", 0.3885, 0.5786, 0.7439], ["In", 0.0345, 0.3718, 0.9302], ["O", 0.207, 0.738, 0.8211], ["O", 0.2176, 0.0692, 0.9024], ["O", 0.698, 0.861, 0.7608], ["O", 0.6719, 0.3404, 0.6404], ["La", 0.9455, 0.6469, 0.9281], ["La", 0.94, 0.9518, 0.737], ["In", 0.3684, 0.1182, 0.8664], ["O", 0.1594, 0.3373, 0.9635], ["O", 0.5066, 0.5058, 0.9658], ["O", 0.8446, 0.6756, 0.6392], ["La", 0.297, 0.6975, 0.8689], ["O", 0.5012, 0.6794, 0.8942], ["In", 0.503, 0.1898, 0.6689], ["La", 0.3296, 0.9417, 0.9293], ["O", 0.6606, 0.8252, 0.9629], ["O", 0.6992, 0.4699, 0.8068], ["O", 0.0139, 0.5003, 0.6391], ["O", 0.4905, 0.4946, 0.64], ["In", 0.5217, 0.3638, 0.9362], ["O", 0.1309, 0.4413, 0.8857], ["In", 0.8266, 0.979, 0.9355], ["In", 0.0258, 0.0313, 0.877], ["In", 0.5892, 0.7063, 0.7274], ["O", 0.1066, 0.4256, 0.7545], ["O", 0.0039, 0.0088, 0.9631], ["La", 0.2656, 0.5576, 0.7901], ["O", 0.1401, 0.9676, 0.8461], ["O", 0.6955, 0.1568, 0.7786], ["O", 0.1515, 0.8305, 0.9634], ["In", 0.2277, 0.9178, 0.7298], ["O", 0.5399, 0.8413, 0.6969], ["O", 0.1737, 0.7346, 0.9042], ["O", 0.1524, 0.3061, 0.6379], ["O", 0.6659, 0.3352, 0.964], ["In", 0.76, 0.905, 0.8069], ["O", 0.516, 0.0158, 0.9637], ["O", 0.3761, 0.899, 0.7599], ["O", 0.024, 0.735, 0.7452], ["O", 0.4046, 0.0221, 0.7002], ["O", 0.9795, 0.9915, 0.6409], ["In", 0.3165, 0.4041, 0.8748], ["O", 0.2016, 0.0868, 0.7523], ["In", 0.8383, 0.619, 0.7737], ["O", 0.1512, 0.2271, 0.8514], ["O", 0.5009, 0.01, 0.6412], ["In", 0.0176, 0.7502, 0.834], ["In", 0.982, 0.2877, 0.8537], ["O", 0.6885, 0.2336, 0.6986], ["In", 0.8523, 0.3457, 0.6662], ["O", 0.0011, 0.4995, 0.9625], ["In", 0.6857, 0.1852, 0.9359], ["In", 0.6646, 0.5704, 0.6669], ["In", 0.0482, 0.5552, 0.7267], ["In", 0.7064, 0.4164, 0.7215], ["O", 0.4242, 0.9571, 0.8724], ["O", 0.7499, 0.754, 0.6955], ["O", 0.8691, 0.8568, 0.9022], ["In", 0.6463, 0.0184, 0.8654], ["O", 0.8503, 0.369, 0.9109], ["O", 0.9477, 0.0935, 0.7846], ["O", 0.331, 0.1621, 0.6407], ["O", 0.0037, 0.1645, 0.9123], ["O", 0.8541, 0.5457, 0.6891], ["La", 0.3522, 0.3502, 0.7352], ["In", 0.4803, 0.6475, 0.939], ["In", 0.1802, 0.18, 0.9383], ["O", 0.0879, 0.9498, 0.6951], ["O", 0.8408, 0.1684, 0.9628], ["In", 0.3702, 0.8382, 0.6703], ["O", 0.422, 0.1223, 0.818], ["O", 0.3338, 0.6763, 0.9625], ["In", 0.0154, 0.7498, 0.6715], ["O", 0.7408, 0.2472, 0.851], ["O", 0.0262, 0.4086, 0.6948], ["O", 0.8526, 0.0462, 0.8501], ["O", 0.3598, 0.5419, 0.8381], ["In", 0.7693, 0.9529, 0.6698], ["O", 0.6764, 0.014, 0.9104], ["In", 0.7141, 0.3943, 0.8789], ["O", 0.6535, 0.8106, 0.6389], ["O", 0.2265, 0.3122, 0.6938], ["O", 0.8283, 0.6731, 0.9651], ["In", 0.6466, 0.2599, 0.8104]]}, "definitions": "The barrier for holes is the channel's valence edge less the insulator's, and that for electrons is the insulator's conduction edge less the channel's. By our own rule, the glass's valence edge passes over one filled level for every 20 anions, which in oxides usually puts it 0.2 to 0.7 eV under the highest, and with nitrogen can put it further. Its conduction edge passes over up to as many empty levels that are spread over fewer than ten atoms.", "run_times": ["r²SCAN and HSE06 on the channel's crystal (8 atoms): 8 s on 16 vCPUs (Intel Xeon).", "melt, quench and vibrations of the glass with PET-MAD, 6 runs (110 atoms): 834 to 1,153 s each on 4 vCPUs (Intel Xeon).", "r²SCAN relaxation of the glass in the DFT code, 6 runs (110 atoms): 163 to 472 s each on 16 vCPUs (AMD EPYC, Intel Xeon).", "levels of the glass in the DFT code, once with HSE06 and twice with dielectric-dependent PBE0, 6 runs (110 atoms): 335 to 518 s each on 16 vCPUs (AMD EPYC).", "melt and quench of the insulator on the channel with PET-MAD, 10 runs (280 atoms): 1,301 to 2,198 s each on 16 vCPUs (AMD EPYC).", "r²SCAN relaxation of the stack in the DFT code, 10 runs (376 atoms): 198 to 679 s each on 16 vCPUs (AMD EPYC, Intel Xeon)."]}